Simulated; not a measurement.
{"formula": "MgHgTe2", "space_group": "Pmn2_1", "property": "piezoelectric response", "method": {"name": "r²SCAN+rVV10, from the Berry phases and stresses of strained cells, the Born charges and the vibrations at Γ, at 0 K, with the response to a field in r²SCAN", "program": "dft", "known_error": "In our tests of r²SCAN on three crystals like wurtzite, d₃₃ was 2 to 20% from the measured one, and a soft crystal's coefficients, or those whose electrons' and atoms' parts largely cancel, can be much further off."}, "notes": ["The coefficients are the independent ones of one domain, in Voigt's notation, with x along a and y in the plane of a and b. e is for a held strain, and d for a free crystal. Both change sign in the inverted crystal.", "The values leave out spin–orbit coupling.", "The remaining notes are on the crystal's structure and ground state.", "Without spin–orbit coupling, a narrow gap in r²SCAN+rVV10 of a compound of Sb, Te, Hg or Tl can be too wide as well as too narrow.", "With spin–orbit coupling a gap in r²SCAN+rVV10 is usually too narrow, so it needn't be nearer the real one than the gap without."], "caution": "Some of these results are doubtful; see the notes after them.", "structure": {"cell": {"a": 4.598, "b": 9.135, "c": 6.483}, "sites": [["Mg", "2a", 0, 0.1231, 0], ["Hg", "2a", 0, 0.6255, 0.0043], ["Te", "2a", 0, 0.3714, 0.2505], ["Te", "2a", 0, 0.8793, 0.2586]], "relaxed_in": "r²SCAN+rVV10", "starting_structure": "a calculated one from the Alexandria database"}, "values": {"largest_longitudinal_e_C_per_m2": 0.16, "largest_longitudinal_d_pC_per_N": 4.6, "largest_shear_d_pC_per_N": 8.4, "size_of_hydrostatic_d_pC_per_N": 0.2, "largest_longitudinal_g_mV_m_per_N": 42.2, "largest_thickness_coupling_k2_percent": 0.4, "largest_shear_thickness_coupling_k2_percent": 0.9, "largest_clamped_film_e31f_C_per_m2": 0.2, "largest_harvesting_figure_GPa": 0.37, "e_C_per_m2": {"e15": -0.09, "e24": 0.14, "e31": -0.16, "e32": 0.1, "e33": 0.06}, "d_pC_per_N": {"d15": -4.9, "d24": 7.3, "d31": -5.4, "d32": 1.5, "d33": 4.1}, "elastic_constants_GPa": {"C11": 63.4, "C12": 24.3, "C13": 36.4, "C22": 60.5, "C23": 34.9, "C33": 50.6, "C44": 18.7, "C55": 18.9, "C66": 7.5}}, "ground_state": {"method": "r²SCAN+rVV10", "program": "dft", "energy_above_hull_meV_per_atom": 12, "magnetic_order": "none"}, "notes_on_the_results": {"notes": ["The longitudinal e is largest in size along (x, y, z) = (0.00, 0.77, 0.63), at +0.16 C/m². Of that, −0.69 comes from the electrons with the atoms held, and +0.85 from the atoms' shifts.", "A plate's most nearly longitudinal thickness vibration has a coupling k² of up to 0.4%, with the plate's normal along (x, y, z) = (0.00, 0.78, 0.63). Along it, the static permittivity with the cell held is 12.0, and the stiffness against stretching is 65 GPa. A shear thickness vibration's k² is up to 0.9%, with the normal along b. Its motion is along (x, y, z) = (0.00, 0.00, 1.00), with an e of 0.14 C/m² in size and a stiffness at zero field of 18.7 GPa. The static permittivity along that normal is 11.7.", "In a film that its substrate holds in the plane, the transverse coefficient e₃₁,f, which is the charge on its faces for a stretch in the plane, is up to 0.20 C/m² in size, with the film's normal along c. With that normal, e₃₁,f is −0.20 C/m² for a stretch along (x, y, z) = (1.00, 0.00, 0.00), against +0.06 for one across that. Of the −0.20, +0.61 comes from the electrons with the atoms held, and −0.81 from the atoms' shifts. The harvesting figure e₃₁,f²/ε is up to 0.37 GPa, with the normal along c, where the film's relative permittivity is 12.6.", "In size, the largest longitudinal d is 4.6 pC/N, along (x, y, z) = (0.00, 0.61, 0.79). The largest voltage coefficient g of a plate with electrodes on its faces, which is d over the free crystal's permittivity, both along its normal, is 42.2 mV m/N, along (x, y, z) = (0.00, 0.64, 0.77). The largest shear coefficient of any cut is 8.4 pC/N in size, with the field along (x, y, z) = (0.53, 0.00, 0.85), and the shear in a plane that contains the field. The hydrostatic coefficient, which is the polarisation that an equal pressure on all sides gives, is 0.2 pC/N in size. For a field along the polar axis, in whichever sense gives the larger result, the least of the three principal strain coefficients is −4.1 pC/N.", "The electrons' and the atoms' parts largely cancel, so e and the figures that follow from it are rough.", "The lowest vibration at Γ, at 19 cm⁻¹, is too near zero to tell whether the crystal would distort."]}, "run_times": {"this_property": ["r²SCAN+rVV10 finite-difference Γ-point phonons with their ground state (8 atoms, 90 k-points): 81 s on 16 vCPUs (AMD EPYC).", "r²SCAN DFPT permittivity and Born charges with their ground state (8 atoms, 90 k-points, further k-points of its own for the field's response): 69 s on 16 vCPUs (AMD EPYC).", "r²SCAN+rVV10 single point with Berry-phase polarisation, 7 runs (8 atoms, 350 k-points): 15 to 21 s each on 16 vCPUs (AMD EPYC), summing to 2.2 min.", "Together these used 75 vCPU-minutes."]}}